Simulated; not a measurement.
{"formula": "BaZrO3", "space_group": "Pm-3m", "property": "the gap in a hybrid made for molecules, with unscreened exchange at long range", "method": {"name": "a long-range corrected hybrid, starting from the crystal as relaxed in r²SCAN", "program": "dft", "settings": {"hybrid": "LC-wPBE"}, "run_in": "LC-ωPBE", "as_run": ["The DFT code calculated the crystal as relaxed in r²SCAN, with no atom moved, in LC-ωPBE, which has no exact exchange at short range and 100% at long range, on PBE."], "in_general": "CAM-B3LYP (Yanai et al., 2004) and LC-ωPBE (Vydrov and Scuseria, 2006) lack a crystal's screening. Spin–orbit coupling and zero-point motion are left out. Allowing for those, in our tests CAM-B3LYP's gaps were 1 to 3 eV too wide in semiconductors and main-group oxides, and LC-ωPBE's 4 to 5, reaching 5 and 7 with partly filled d shells. CAM-B3LYP was within about 1 eV in alkali halides and alkaline-earth fluorides. The DFT code gives the levels and the moments. Our own scripts find the band edges, taking levels between the k-mesh's points from a like hybrid of shorter range."}, "notes": ["The DFT code calculated the crystal as relaxed in r²SCAN, with no atom moved, in LC-ωPBE, which has no exact exchange at short range and 100% at long range, on PBE."], "values": {"band_gap_by_LC-ωPBE_in_eV": 10.17}, "structure": {"cell": {"a": 4.205}, "sites": [["Ba", "1a", 0, 0, 0], ["Zr", "1b", 0.5, 0.5, 0.5], ["O", "3c", 0, 0.5, 0.5]], "relaxed_in": "r²SCAN", "starting_structure": "a measured one from the Crystallography Open Database"}, "notes_on_the_results": {"notes": ["Band gap (LC-ωPBE): 10.17 eV, indirect, from R to Γ. The least direct gap is 10.39 eV, at Γ. r²SCAN's own gap is 3.73 eV, and its least direct gap is 3.96 eV."]}, "run_times": {"this_calculation": ["LC-ωPBE single point (5 atoms, 5×5×5 k-mesh): 9 s on 16 vCPUs (Intel Xeon).", "The DFT code, double-range-separated hybrid single point with band energies (5 atoms, 5×5×5 k-mesh, bands at 3 k-points): 11 s on 16 vCPUs (AMD EPYC).", "Together these used 5.3 vCPU-minutes."]}}